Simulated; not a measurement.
{"material": "I4₁md TaP(103) on I4₁md NbP(103)", "family": "joints between two conductors", "design": {"substrate": "NbP", "film": "TaP", "fit": 1}, "method": "One abrupt interface between two stoichiometric slabs in vacuum, at 0 K, with the film strained to the substrate. Indices are on the axes of each space group's standard setting. Each crystal was relaxed beforehand in r²SCAN+rVV10 in VASP. The learned potential PET-MAD ranked its faces and endings, and with D3 chose the arrangement, and but for magnetic metals and some other magnets set the film's thinning and inner displacements and each slab's far face, which DFT holds as they are. r²SCAN+rVV10 in our DFT code (PAW, 480 eV, dipole correction) relaxed up to 6 Å on each side of the interface, and the same atoms of each slab alone, for up to three pairs of endings. The values are those of the pair with the highest work of separation less the cost of its two cuts, which is the potential's less what the bare slabs gain in DFT.", "check_against_measurements": {"summary": "The works were compared with published values for 30 pairs. The 6 pairs of solid elements, whose values rest on estimated surface energies, were 0.27 J/m² off (root mean square), but the 24 of a metal on a carbide, nitride or boride, mostly measured as liquid drops and then raised by 28% (the median by which the solid metals' calculated surface energies exceed their liquids' measured surface tensions), were 1.3 J/m² too high on average, and their differences hardly beat predicting none (1.15 against 1.26 J/m²). The work functions of 41 faces, nearly all of elements, were 0.31 eV off, and 0.11 eV too low on average. Works between other compounds, and the distance, are unchecked. About a fifth of the library was added after this comparison: most of its magnets, ordered alloys and semimetals, every crystal of over 24 atoms, and those with Pr, Nd or a noble gas.", "properties": {"work of separation": {"bar": "missed, with an error in a change of 1.18 J/m², against a bar of 0.45 and 1.44 for predicting no change", "least_change_taken_as_resolved": "1.45 J/m²"}, "contact potential": {"bar": "missed, with an error in a change of 0.41 eV, against a bar of 0.30 and 0.82 for predicting no change", "least_change_taken_as_resolved": "0.45 eV"}}}, "warnings": ["Nothing tests how far the two crystals would react in time, or whether this interface could be grown. Other faces, endings or oxygen contents can give very different values."], "caution": "Some of these results are doubtful; see the notes after them.", "substrate": {"formula": "NbP", "space_group": "I4_1md", "lattice_lengths_A": [3.334, 3.334, 11.399], "face": "(103)", "cells_in_the_ending": 1, "outer_planes_before_relaxing": "P, NbP at 0.6 Å, Nb at 1.3 Å, P at 2.5 Å", "on_the_relaxed_bare_face": "each element's outermost atom lies at a depth of 0.0 Å for P and 0.7 Å for Nb", "bare_work_function_eV": 4.99}, "film": {"formula": "TaP", "space_group": "I4_1md", "lattice_lengths_A": [3.318, 3.318, 11.35], "face": "(103)", "cells_in_the_ending": 1, "outer_planes_before_relaxing": "P, TaP at 0.6 Å, Ta at 1.2 Å, P at 2.5 Å", "on_the_relaxed_bare_face": "each element's outermost atom lies at a depth of 0.0 Å for P and 0.8 Å for Ta", "note": "The lattice lengths are the unstrained crystal's, and the bare levels the strained film's.", "bare_work_function_eV": 4.97}, "fit": "1 cell of TaP(103) on 1 of NbP(103), with [010] along [010], in 25.3 Å² and 40 atoms; the film is strained by +0.5% and +0.5% in the plane and −0.2% along its normal", "values": {"work_of_separation_J_per_m2": 2.68, "shortest_distance_across_A": 2.54, "contact_potential_eV": -0.02}, "standard_errors": {}, "definitions": {"work_of_separation_J_per_m2": "The energy to part the interface into two relaxed slabs, with the film still strained.", "shortest_distance_across_A": "The shortest distance between an atom of the substrate and one of the film.", "contact_potential_eV": "The film's work function less the substrate's, on the bare faces that join."}, "search": ["the learned potential PET-MAD, with D3's dispersion, relaxed 32 placings, and has a work of separation of 2.82 J/m² for this one", "NbP ends, before relaxing and in one cell of its face, in P, NbP at 0.6 Å, Nb at 1.3 Å, P at 2.5 Å", "TaP ends, before relaxing and in one cell of its face, in P, TaP at 0.6 Å, Ta at 1.2 Å, P at 2.5 Å"], "other_endings": [], "bonding": "shortest distance across 2.54 Å (P–Nb, the film's atom first); contacts within 1.17 times their covalent radii and 0.7 Å of both atoms' shortest: P–Nb 7.9 per nm² at 2.54–2.61 Å, Ta–P 7.9 per nm² at 2.55–2.61 Å, Ta–Nb 4.0 per nm² at 3.14 Å", "structure": {"cell_A": [[3.334, 0.0, 0.0], [-1.667, 7.583, 0.0], [0.0, 0.0, 38.4]], "symbols": "Nb Nb P P Nb Nb P P Nb Nb P P Nb Nb P P Nb Nb P P Ta Ta P P Ta Ta P P Ta Ta P P Ta Ta P P Ta Ta P P", "substrate_atoms": 20, "positions_from_the_learned_potential_A": [[1.67, 2.21, 7.72], [1.67, 5.54, 8.13], [0.0, 0.34, 7.63], [0.0, 3.82, 8.5], [1.67, 0.13, 9.73], [1.67, 3.34, 10.43], [1.67, 5.91, 10.49], [-0.0, 1.52, 11.07], [-0.0, 5.5, 12.33], [1.67, 1.16, 12.95], [1.67, 3.69, 12.96], [1.67, 6.93, 13.59], [-0.0, 3.31, 14.84], [0.0, 6.53, 15.47], [1.67, 1.49, 15.43], [1.67, 4.73, 16.11], [0.0, 1.11, 17.28], [0.0, 4.38, 17.97], [-0.0, 6.9, 17.97], [1.67, 2.56, 18.6], [0.01, 0.86, 30.58], [1.67, 5.08, 30.23], [1.68, 2.71, 30.77], [0.01, 6.81, 29.86], [0.01, 2.93, 28.66], [1.67, 7.3, 27.93], [1.67, 4.73, 27.87], [1.67, 1.55, 27.3], [0.01, 5.17, 26.05], [0.01, 1.92, 25.43], [1.67, 6.96, 25.43], [1.67, 3.73, 24.81], [0.01, 7.36, 23.56], [0.0, 4.13, 22.94], [0.0, 1.59, 22.97], [1.67, 5.93, 22.3], [1.67, 1.98, 21.14], [0.0, 6.31, 20.46], [0.0, 3.78, 20.47], [0.0, 0.52, 19.82]], "relaxed_positions_A": [[1.67, 2.21, 7.72], [1.67, 5.54, 8.13], [0.0, 0.34, 7.63], [0.0, 3.82, 8.5], [1.67, 0.13, 9.73], [1.67, 3.34, 10.43], [1.67, 5.91, 10.49], [-0.0, 1.52, 11.07], [0.0, 5.5, 12.33], [1.67, 1.16, 12.95], [1.67, 3.69, 12.96], [1.67, 6.93, 13.6], [-0.0, 3.3, 14.84], [-0.0, 6.52, 15.48], [1.66, 1.49, 15.46], [1.66, 4.7, 16.13], [-0.01, 1.09, 17.3], [-0.0, 4.36, 18.01], [-0.01, 6.89, 17.98], [1.66, 2.55, 18.61], [0.03, 0.87, 30.63], [1.69, 5.09, 30.27], [1.7, 2.72, 30.81], [0.03, 6.82, 29.9], [0.03, 2.94, 28.7], [1.7, 7.31, 27.97], [1.69, 4.74, 27.92], [1.69, 1.56, 27.34], [0.03, 5.18, 26.09], [0.03, 1.93, 25.48], [1.69, 6.98, 25.47], [1.7, 3.74, 24.85], [0.03, 7.37, 23.6], [0.03, 4.14, 22.97], [0.03, 1.6, 22.99], [1.7, 5.96, 22.33], [1.69, 2.0, 21.16], [0.02, 6.32, 20.46], [0.03, 3.79, 20.49], [0.03, 0.54, 19.85]], "largest_force_eV_per_A": 0.025}, "notes_on_the_results": {"warnings": ["TaP has few states at its Fermi level, which its faces, strain or doping can therefore move, and it's calculated without spin–orbit coupling."]}, "run_times": ["structure search with the learned potential PET-MAD and D3 (40 atoms): 129 s on 16 vCPUs (AMD EPYC).", "r²SCAN+rVV10 relaxation of a slab in our DFT code, 3 runs (20 to 40 atoms): 17 to 100 s each on 16 vCPUs (AMD EPYC, Intel Xeon).", "r²SCAN+rVV10 single point of a slab in our DFT code, 3 runs (20 to 40 atoms): 32 to 226 s each on 16 vCPUs (AMD EPYC, Intel Xeon)."]}